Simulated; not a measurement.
{"formula": "Ra3CaF8", "space_group": "I4/mmm", "property": "refractive index and optical absorption", "method": {"name": "r²SCAN by independent particles, moved to HSE06's gap, without excitons, local fields, phonons or spin–orbit coupling", "program": "dft", "known_error": "In our tests on 54 crystals with direct gaps over 1.2 eV, it missed the refractive index measured below the gap by 3% on average, while Abbe numbers were about a quarter too high, and absorption near the edge was often only half the measured."}, "notes": ["The onsets rest on HSE06's gap, which is too narrow in such halides, and leave out excitons, which lower a real edge and so take back part of that error. In our tests on five, that gap lay from 1.5 eV under the measured edge of absorption to 0.3 above it.", "The remaining notes are on the crystal's structure and ground state.", "Nearly all the compounds of Ra from which the hull is built are copies of like elements' compounds, so a missing competing phase is likelier than usual.", "The gap of a halide in r²SCAN is typically 25 to 35% too narrow, by our tests.", "With spin–orbit coupling a gap in r²SCAN is usually too narrow, so it needn't be nearer the real one than the gap without."], "caution": "Some of these results are doubtful; see the notes after them.", "structure": {"cell": {"a": 6.169, "c": 12.247}, "sites": [["Ra", "2a", 0, 0, 0], ["Ra", "4d", 0, 0.5, 0.25], ["Ca", "2b", 0, 0, 0.5], ["F", "16m", 0.2302, 0.2302, 0.3838]], "relaxed_in": "r²SCAN", "starting_structure": "a guess, made by putting other elements into another crystal's structure, with its cell estimated from like compounds, by learned potentials and a fit to DFT's volumes"}, "values": {"refractive_index_at_long_wavelengths": 1.52, "electronic_permittivity": 2.32, "refractive_index_at_589_nm": 1.53, "birefringence_at_long_wavelengths": 0.0, "birefringence_at_589_nm": 0.0, "abbe_number": 92, "onset_of_direct_absorption_at_1_per_μm_eV": 8.02, "onset_above_band_gap_eV": 0.3, "onset_of_direct_absorption_at_10_per_μm_eV": 8.88, "direct_absorption_at_589_nm_per_μm": 0, "efficiency_of_an_ideal_solar_cell_0.5_μm_thick_by_direct_absorption_percent": 0.0}, "ground_state": {"method": "r²SCAN", "program": "dft", "energy_above_hull_meV_per_atom": 54, "magnetic_order": "none"}, "notes_on_the_results": {"notes": ["Every transition is moved up by 1.32 eV, which makes the least direct gap 7.92 eV, as in HSE06. The band gap in HSE06 is 7.72 eV, and without phonons nothing is absorbed between the two.", "The transition across r²SCAN's least direct gap, at Γ, is forbidden or nearly so: its Kane energy 2|p|²/m is under 0.01 eV. The first transition at that point whose mean Kane energy is 1 eV or more lies 0.10 eV higher.", "The polarisations' onsets lie close together: their spread, from where one reaches 1 per μm to where all do, is 0.02 eV.", "Up to 15 eV, the mean ε₂, smoothed by 0.1 eV, has peaks of 1.1 at 10.5 eV and 3.1 at 12.6 eV.", "Spin–orbit coupling, which is left out, narrows the least direct gap by 0.26 eV, and may move the onsets by as much."]}, "run_times": {"this_property": ["HSE06 single point with band energies (12 atoms, 3×3×3 k-mesh, bands at 5 k-points): 21 s on 16 vCPUs (Intel Xeon).", "r²SCAN single point with independent-particle optics, 2 runs (12 atoms, 75 k-points): 24 s (1 k-point for the optics, 53 empty bands) and 3.5 min (73 empty bands, k·p interpolation between the k-points) on 4 vCPUs (Intel Xeon).", "Together these used 21 vCPU-minutes."]}}